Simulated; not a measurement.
{"formula": "Ba3MnSb2O6", "space_group": "P-3m1", "property": "magnetic ground state among collinear orders", "method": {"name": "r²SCAN+U (U = 1.7 eV on Mn)", "program": "dft", "known_error": "On oxides and halides with a U in our tests, it told rightly whether a magnet has a net moment or is an antiferromagnet in 158 of 184, missed measured ordered moments by 0.3 μB on average, and gave an order to 10 of 11 that really have none. Its competing phases and elements may have used one too. Put on one zero, their energies agreed within 0.13 meV per atom in nine of ten, but about one magnetic run in fifty ended in another state."}, "notes": ["The moments are spins alone, and a site's is that within a sphere whose radius is about 0.4 of its atom's shortest bond.", "The values with spin–orbit coupling rest on a further run, with no atom moved and the spins started along c. All the others leave it out."], "caution": "Some of these results are doubtful; see the notes after them.", "values": {"magnetic_order": "antiferromagnetic", "kind_of_order_is_decided_in_this_method": false, "net_moment_μB_per_formula_unit": 0.0, "site_moments_μB": {"Mn": [4.19, -4.19]}, "with_spin_orbit": {"sizes_of_spin_moments_μB": {"Mn": 4.19}}, "without_it_on_the_same_k_points": {"sizes_of_spin_moments_μB": {"Mn": 4.19}}, "list_of_orders": [{"order": "the ground state's order (spins opposed in 2/3 of the Mn–Mn pairs at 5.89 Å and all at 7.02 Å)", "energy_meV_per_magnetic_atom": -3.4}, {"order": "parallel spins", "energy_meV_per_magnetic_atom": 0}, {"order": "spins opposed in 2/3 of the Mn–Mn pairs at 5.89 Å and none at 7.02 Å", "energy_meV_per_magnetic_atom": 7.7}, {"order": "spins opposed in 1/3 of the Mn–Mn pairs at 5.89 Å and all at 7.02 Å", "energy_meV_per_magnetic_atom": 15.1}]}, "structure": {"cell": {"a": 5.887, "c": 7.021}, "sites": [["Ba", "1a", 0, 0, 0], ["Ba", "2d", "1/3", "2/3", 0.3586], ["Mn", "1b", 0, 0, 0.5], ["Sb", "2d", "1/3", "2/3", 0.8509], ["O", "6i", 0.1723, 0.8277, 0.6834]], "relaxed_in": "r²SCAN+U (U = 1.7 eV on Mn)", "starting_structure": "a calculated one from the Alexandria database"}, "ground_state": {"method": "r²SCAN+U", "program": "dft", "energy_above_hull_meV_per_atom": 106}, "notes_on_the_results": {"notes": ["By their coarse meshes of k-points, the list's energies can be several meV off.", "The magnetic order is undecided, since the lowest states are too close to rank with confidence. One of them has a net moment of 4.6 μB per formula unit, and the values are for another. Spins are opposed in 2/3 of the Mn–Mn pairs at 5.89 Å and in all at 7.02 Å. The spins form alternating (011) layers, 4.1 Å apart.", "This is the lowest state found from seven collinear starts. The list's distances and energies, per Mn, are from rougher runs with fewer k-points, on the structure relaxed from parallel spins. With the two compared states relaxed and with the full k-points, this state lies 3.3 meV per Mn below parallel spins. The list leaves out further states, from +19.7 up.", "By our own fit to the orders' energies, the couplings compete. So a non-collinear order, which this search leaves out, may be lower on the undistorted crystal, although this order's distortion can make up for that.", "In its magnetic order, a distortion shifts atoms by up to 0.01 Å, which is averaged out in the structure that is given.", "The electrons with a U may settle in several states, and this is the lowest that a search found in this cell.", "The crystal comes out as a metal with its U, which suits insulators: a U favours moments, and an order of charges or orbitals that would open a gap can be missed."]}}